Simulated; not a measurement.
{"formula": "GdRh2Si2", "space_group": "I4/mmm", "property": "the elastic constants, and the bulk, shear and Young's moduli, in a hybrid", "method": {"name": "small strains in a hybrid, starting from the crystal as relaxed in r²SCANh", "program": "dft", "run_in": "r²SCANh", "in_general": "The crystal is strained slightly along each independent direction, in the hybrid that relaxed it and its own magnetic order. Each cell's atoms are relaxed on a coarse k-mesh, and r²SCAN's change of stress on a fine one corrects for that, except in a magnetic or correlated insulator, or where a strain nearly closes r²SCAN's gap. The moduli are Hill's means at 0 K. The DFT code relaxes the crystal and each strained cell's atoms, and gives the stresses. Our own scripts combine them and fit the constants.", "caveats": ["Those differ slightly, which adds to the error of any difference between the runs, and can by itself fail a check."]}, "caution": "Some of these results are doubtful; see the notes after them.", "values": {"bulk_modulus_in_GPa": 167, "shear_modulus_in_GPa": 108, "Young's_modulus_in_GPa": 267}, "structure": {"cell": {"a": 4.041, "c": 9.99}, "sites": [["Gd", "2a", 0, 0, 0], ["Rh", "4d", 0, 0.5, 0.25], ["Si", "4e", 0, 0, 0.376]], "relaxed_in": "r²SCANh", "starting_structure": "a calculated one from the Materials Project"}, "notes_on_the_results": {"notes": ["The DFT code strained the relaxed crystal in r²SCANh. Its largest moment is 7.18 μB. Its stresses are corrected for a coarse k-mesh by runs of r²SCAN. r²SCAN has next to no gap there, so a second coarse mesh checks that correction. With unscreened exchange a metal's shear constants may be further off.", "Elastic constants in GPa (atoms relaxed under strains of about 2%, x along a and y in the plane of a and b): C₁₁ = 299, C₁₂ = 120, C₁₃ = 99.2, C₃₃ = 273, C₄₄ = 110, C₆₆ = 146.", "A polycrystal, by Hill's mean: bulk modulus 167 GPa, shear modulus 108 GPa, Young's modulus 267 GPa, Poisson's ratio 0.23.", "With 147 k-points on the coarse mesh in place of 64, the bulk and shear moduli are 167 and 108 GPa, and single strains' stiffnesses move by up to 2%.", "Held at r²SCANh's lattice and not its own, and with its atoms relaxed, r²SCAN gives a bulk modulus of 168 GPa and a shear modulus of 102 GPa."], "on_the_method": {"caveats": ["The DFT code strained the relaxed crystal in r²SCANh. Its largest moment is 7.18 μB. Its stresses are corrected for a coarse k-mesh by runs of r²SCAN.", "r²SCAN has next to no gap there, so a second coarse mesh checks that correction. With unscreened exchange a metal's shear constants may be further off.", "With 147 k-points on the coarse mesh in place of 64, the bulk and shear moduli are 167 and 108 GPa, and single strains' stiffnesses move by up to 2%."]}}, "run_times": {"this_calculation": ["r²SCAN relaxation in a fixed cell for the elastic constants, 5 runs (10 atoms, 1,176 k-points, spin-polarised): from 2.4 min (3 steps) to 4.9 min (4 steps) on 16 vCPUs, summing to 16 min.", "r²SCANh relaxation in a fixed cell for the elastic constants, 5 runs (10 atoms, 64 k-points, spin-polarised): from 5.3 min to 11 min (both of those: 4 steps) on 16 vCPUs, summing to 39 min.", "r²SCAN single point for the elastic constants, 9 runs (10 atoms, spin-polarised): from 8 s (64 k-points) to 12 s (147 k-points) on 4 vCPUs (AMD EPYC), summing to 89 s.", "r²SCAN single point for the elastic constants, 5 runs (10 atoms, 1,176 k-points, spin-polarised): 43 s to 2.8 min each on 16 vCPUs, summing to 7.9 min.", "r²SCANh single point for the elastic constants, 4 runs (10 atoms, 147 k-points, spin-polarised): 1.7 to 5.9 min each on 16 vCPUs (AMD EPYC), summing to 13 min.", "Together these used 21 vCPU-hours."]}}